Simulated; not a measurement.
{"series": "HfO2 with n Ce on cation sites, in a cell of 32 formula units, as a (111) film at 0% strain", "what_changes": "the number n", "about": "These values are gathered from the members' own records, and the series may have further members that aren't given here. A pair of members is compared in the methods that have both. The methods disagree on it if two put it in opposite orders, each by more than any stated margin, and it's otherwise too close to tell if one is within that margin. Signs are counted likewise. A percentage is null where the mean size is within the margin. Agreement between methods doesn't show that they're right.", "quantities": [{"quantity": "the monoclinic (P2₁/c) phase's energy over that of the polar phase in the film's named orientation, in meV per formula unit", "methods_and_checks": ["DFT, from structures that the learned potential PET-MAD proposed. Each semilocal functional has its own relaxations, and any other method is a single point on those of r²SCAN+rVV10. A film is a bulk cell, strained from its own composition's stress-free polar phase. This phase takes its lowest orientation on that plane in r²SCAN+rVV10, while the polar one that it's set against isn't turned. The other methods mostly keep that orientation, which needn't be their lowest. The nearest checks against measurements follow, for r²SCAN+rVV10. The tetragonal phase's energy over the monoclinic's at 0 K, against the heats of that change in hot HfO2 and ZrO2: 28% too high on 2 values (mark 30%); the change is 98% off. This missed our marks. Whether the dopants with which one lab found a high remanent polarisation (Y, La, Sr, Ba, Nd, Sm and Er) favour polar over monoclinic HfO2, at 6.25%, more than those with a low one (Al, Ga, In, Mg, Co and Ni): 42 of 42 pairs go the right way. This met our marks. The order within either group wasn't tested. Which way HfO2's phases move with more Y, Sr, Ba, Mg or Ce, against experiment: 5 of 6 go the right way. This met our marks. The wrong one is Mg's."], "members": [{"member": "n = 0 (Hf32O64)", "note": "Its own record lists a doubt. The cell that is listed as the monoclinic phase is strongly distorted, and lies 28% of the way to the tetragonal phase.", "r²SCAN": 24.4, "PBEsol": 35.7, "LDA": 58.4, "HSE06": 9.7}, {"member": "n = 2 (Hf30Ce2O64)", "note": "Its own record lists a doubt. The cell that is listed as the monoclinic phase is strongly distorted, and lies 34% of the way to the tetragonal phase. In LDA, the monoclinic phase relaxed to a structure nearer to the polar phase.", "r²SCAN": 24.2, "PBEsol": 36.4, "HSE06": 11.1}, {"member": "n = 4 (Hf28Ce4O64)", "note": "A cell that was begun as the Pbcn phase ended nearest to the monoclinic one, 3.8 meV per formula unit lower in r²SCAN+rVV10, and isn't counted. Its own record lists a doubt. The cell that is listed as the monoclinic phase is strongly distorted, and lies 41% of the way to the tetragonal phase. In LDA, the monoclinic phase relaxed to a structure nearer to the polar phase.", "r²SCAN": 25.7, "PBEsol": 36.1, "HSE06": 14.1}]}, {"quantity": "the tetragonal (P4₂/nmc) phase's energy over that of the polar phase in the film's named orientation, in meV per formula unit", "methods_and_checks": ["DFT, from structures that the learned potential PET-MAD proposed. Each semilocal functional has its own relaxations, and any other method is a single point on those of r²SCAN+rVV10. A film is a bulk cell, strained from its own composition's stress-free polar phase. This phase takes its lowest orientation on that plane in r²SCAN+rVV10, while the polar one that it's set against isn't turned. The other methods mostly keep that orientation, which needn't be their lowest. The nearest checks against measurements follow, for r²SCAN+rVV10. The tetragonal phase's energy over the monoclinic's at 0 K, against the heats of that change in hot HfO2 and ZrO2: 28% too high on 2 values (mark 30%); the change is 98% off. This missed our marks. Whether the dopants with which one lab found a high remanent polarisation (Y, La, Sr, Ba, Nd, Sm and Er) favour polar over monoclinic HfO2, at 6.25%, more than those with a low one (Al, Ga, In, Mg, Co and Ni): 42 of 42 pairs go the right way. This met our marks. The order within either group wasn't tested. Which way HfO2's phases move with more Y, Sr, Ba, Mg or Ce, against experiment: 5 of 6 go the right way. This met our marks. The wrong one is Mg's."], "members": [{"member": "n = 0 (Hf32O64)", "r²SCAN+rVV10": 81.8, "r²SCAN": 83.0, "PBEsol": 75.9, "LDA": 69.6, "HSE06": 77.7}, {"member": "n = 2 (Hf30Ce2O64)", "r²SCAN+rVV10": 67.9, "r²SCAN": 70.0, "PBEsol": 60.9, "LDA": 52.5, "HSE06": 64.9}, {"member": "n = 4 (Hf28Ce4O64)", "note": "Its own record lists a doubt. The cell that is listed as tetragonal is so only on average. It has distorted with the cell's own period, and only 21% of the Hf and Zr that could have eight bonds keep them. An undistorted tetragonal phase would lie higher.", "r²SCAN+rVV10": 43.0, "r²SCAN": 44.8, "PBEsol": 37.2, "LDA": 31.7, "HSE06": 47.9}], "agreement": {"margin": 2.0, "all methods": {"on_each_member's_sign": {"agree": 3, "disagree": 0}, "on_each_pair's_order": {"agree": 3, "disagree": 0}}, "r²SCAN against r²SCAN+rVV10": {"on_each_member's_sign": {"agree": 3, "disagree": 0}, "on_each_pair's_order": {"agree": 3, "disagree": 0}, "mean_difference": 1.7, "mean_absolute_difference_as_percent_of_the_mean_size": 2.6, "mean_absolute_difference_in_changes_between_members_as_percent_of_their_mean_size": 2.3}, "PBEsol against r²SCAN+rVV10": {"on_each_member's_sign": {"agree": 3, "disagree": 0}, "on_each_pair's_order": {"agree": 3, "disagree": 0}, "mean_difference": -6.23, "mean_absolute_difference_as_percent_of_the_mean_size": 9.7, "mean_absolute_difference_in_changes_between_members_as_percent_of_their_mean_size": 3.1}, "LDA against r²SCAN+rVV10": {"on_each_member's_sign": {"agree": 3, "disagree": 0}, "on_each_pair's_order": {"agree": 3, "disagree": 0}, "mean_difference": -13.0, "mean_absolute_difference_as_percent_of_the_mean_size": 20.2, "mean_absolute_difference_in_changes_between_members_as_percent_of_their_mean_size": 10.6}, "HSE06 against r²SCAN+rVV10": {"on_each_member's_sign": {"agree": 3, "disagree": 0}, "on_each_pair's_order": {"agree": 3, "disagree": 0}, "mean_difference": -0.733, "mean_absolute_difference_as_percent_of_the_mean_size": 6.2, "mean_absolute_difference_in_changes_between_members_as_percent_of_their_mean_size": 23.2}}}, {"quantity": "the best-oriented polar phase's energy over that of the polar phase in the film's named orientation, in meV per formula unit", "methods_and_checks": ["DFT, from structures that the learned potential PET-MAD proposed. Each semilocal functional has its own relaxations, and any other method is a single point on those of r²SCAN+rVV10. A film is a bulk cell, strained from its own composition's stress-free polar phase. This phase takes its lowest orientation on that plane in r²SCAN+rVV10, while the polar one that it's set against isn't turned. The other methods mostly keep that orientation, which needn't be their lowest. The nearest checks against measurements follow, for r²SCAN+rVV10. The tetragonal phase's energy over the monoclinic's at 0 K, against the heats of that change in hot HfO2 and ZrO2: 28% too high on 2 values (mark 30%); the change is 98% off. This missed our marks. Whether the dopants with which one lab found a high remanent polarisation (Y, La, Sr, Ba, Nd, Sm and Er) favour polar over monoclinic HfO2, at 6.25%, more than those with a low one (Al, Ga, In, Mg, Co and Ni): 42 of 42 pairs go the right way. This met our marks. The order within either group wasn't tested. Which way HfO2's phases move with more Y, Sr, Ba, Mg or Ce, against experiment: 5 of 6 go the right way. This met our marks. The wrong one is Mg's."], "members": [{"member": "n = 0 (Hf32O64)", "r²SCAN+rVV10": 0.0, "r²SCAN": 0.0, "PBEsol": 0.0, "LDA": 0.0, "HSE06": 0.0}, {"member": "n = 2 (Hf30Ce2O64)", "r²SCAN+rVV10": 0.0, "r²SCAN": 0.0, "PBEsol": 0.0, "LDA": 0.0, "HSE06": 0.0}, {"member": "n = 4 (Hf28Ce4O64)", "r²SCAN+rVV10": 0.0, "r²SCAN": 0.0, "PBEsol": 0.0, "LDA": 0.0, "HSE06": 0.0}], "agreement": {"margin": 2.0, "all methods": {"on_each_member's_sign": {"agree": 0, "disagree": 0, "too_close_to_tell": 3}, "on_each_pair's_order": {"agree": 0, "disagree": 0, "too_close_to_tell": 3}}, "r²SCAN against r²SCAN+rVV10": {"on_each_member's_sign": {"agree": 0, "disagree": 0, "too_close_to_tell": 3}, "on_each_pair's_order": {"agree": 0, "disagree": 0, "too_close_to_tell": 3}, "mean_difference": 0.0, "mean_absolute_difference_as_percent_of_the_mean_size": null, "mean_absolute_difference_in_changes_between_members_as_percent_of_their_mean_size": null}, "PBEsol against r²SCAN+rVV10": {"on_each_member's_sign": {"agree": 0, "disagree": 0, "too_close_to_tell": 3}, "on_each_pair's_order": {"agree": 0, "disagree": 0, "too_close_to_tell": 3}, "mean_difference": 0.0, "mean_absolute_difference_as_percent_of_the_mean_size": null, "mean_absolute_difference_in_changes_between_members_as_percent_of_their_mean_size": null}, "LDA against r²SCAN+rVV10": {"on_each_member's_sign": {"agree": 0, "disagree": 0, "too_close_to_tell": 3}, "on_each_pair's_order": {"agree": 0, "disagree": 0, "too_close_to_tell": 3}, "mean_difference": 0.0, "mean_absolute_difference_as_percent_of_the_mean_size": null, "mean_absolute_difference_in_changes_between_members_as_percent_of_their_mean_size": null}, "HSE06 against r²SCAN+rVV10": {"on_each_member's_sign": {"agree": 0, "disagree": 0, "too_close_to_tell": 3}, "on_each_pair's_order": {"agree": 0, "disagree": 0, "too_close_to_tell": 3}, "mean_difference": 0.0, "mean_absolute_difference_as_percent_of_the_mean_size": null, "mean_absolute_difference_in_changes_between_members_as_percent_of_their_mean_size": null}}}, {"quantity": "the polar phase's gap, in eV", "methods_and_checks": ["DFT, from structures that the learned potential PET-MAD proposed. Each semilocal functional has its own relaxations, and any other method is a single point on those of r²SCAN+rVV10. A film is a bulk cell, strained from its own composition's stress-free polar phase. The gap counts a defect's level. The nearest checks against measurements follow. The HSE06 gap, against a film of Hf0.5Zr0.5O2: 6% too high on 1 value (mark 10%). This met our marks."], "members": [{"member": "n = 0 (Hf32O64)", "r²SCAN+rVV10": 4.98, "r²SCAN": 4.98, "PBEsol": 4.38, "LDA": 4.37, "HSE06": 6.14}, {"member": "n = 2 (Hf30Ce2O64)", "r²SCAN+rVV10": 2.38, "r²SCAN": 2.33, "PBEsol": 2.09, "LDA": 2.15, "HSE06": 4.01}, {"member": "n = 4 (Hf28Ce4O64)", "r²SCAN+rVV10": 2.3, "r²SCAN": 2.25, "PBEsol": 2.01, "LDA": 2.07, "HSE06": 3.88}], "agreement": {"margin": 0.03, "all methods": {"on_each_member's_sign": {"agree": 3, "disagree": 0}, "on_each_pair's_order": {"agree": 3, "disagree": 0}}, "r²SCAN against r²SCAN+rVV10": {"on_each_member's_sign": {"agree": 3, "disagree": 0}, "on_each_pair's_order": {"agree": 3, "disagree": 0}, "mean_difference": -0.0333, "mean_absolute_difference_as_percent_of_the_mean_size": 1.0, "mean_absolute_difference_in_changes_between_members_as_percent_of_their_mean_size": 1.9}, "PBEsol against r²SCAN+rVV10": {"on_each_member's_sign": {"agree": 3, "disagree": 0}, "on_each_pair's_order": {"agree": 3, "disagree": 0}, "mean_difference": -0.393, "mean_absolute_difference_as_percent_of_the_mean_size": 12.2, "mean_absolute_difference_in_changes_between_members_as_percent_of_their_mean_size": 11.6}, "LDA against r²SCAN+rVV10": {"on_each_member's_sign": {"agree": 3, "disagree": 0}, "on_each_pair's_order": {"agree": 3, "disagree": 0}, "mean_difference": -0.357, "mean_absolute_difference_as_percent_of_the_mean_size": 11.1, "mean_absolute_difference_in_changes_between_members_as_percent_of_their_mean_size": 14.2}, "HSE06 against r²SCAN+rVV10": {"on_each_member's_sign": {"agree": 3, "disagree": 0}, "on_each_pair's_order": {"agree": 3, "disagree": 0}, "mean_difference": 1.46, "mean_absolute_difference_as_percent_of_the_mean_size": 45.2, "mean_absolute_difference_in_changes_between_members_as_percent_of_their_mean_size": 17.5}}}, {"quantity": "the barrier to uniform reversal by the tetragonal structure, in meV per formula unit", "methods_and_checks": ["DFT, from structures that the learned potential PET-MAD proposed. Each semilocal functional has its own relaxations, and any other method is a single point on those of r²SCAN+rVV10. A film is a bulk cell, strained from its own composition's stress-free polar phase. A barrier is its top over the starting state, so it leaves out the larger climb from any lower structure on the way. Barriers have no measured values. The nearest checks against measurements follow, for r²SCAN+rVV10. The steepest slope of a uniform reversal's energy against its polarisation, on the route where it's least, against the coercive fields along c of (111) HfO2 films with Ce, Y or Zr: 7.7 times as large on 5 values (mark 50%). This missed our marks. Films switch by nuclei and moving walls."], "members": [{"member": "n = 0 (Hf32O64)", "r²SCAN+rVV10": 86.2, "r²SCAN": 85.0, "PBEsol": 80.4, "LDA": 79.7, "HSE06": 81.0}, {"member": "n = 2 (Hf30Ce2O64)", "r²SCAN+rVV10": 73.2, "r²SCAN": 72.6, "LDA": 64.6, "HSE06": 69.0}, {"member": "n = 4 (Hf28Ce4O64)", "r²SCAN+rVV10": 61.3, "r²SCAN": 62.0, "PBEsol": 54.3, "LDA": 50.3, "HSE06": 57.9}]}, {"quantity": "the barrier to uniform reversal across the cation planes, in meV per formula unit", "methods_and_checks": ["DFT, from structures that the learned potential PET-MAD proposed. Each semilocal functional has its own relaxations, and any other method is a single point on those of r²SCAN+rVV10. A film is a bulk cell, strained from its own composition's stress-free polar phase. A barrier is its top over the starting state, so it leaves out the larger climb from any lower structure on the way. Barriers have no measured values. The nearest checks against measurements follow, for r²SCAN+rVV10. The steepest slope of a uniform reversal's energy against its polarisation, on the route where it's least, against the coercive fields along c of (111) HfO2 films with Ce, Y or Zr: 7.7 times as large on 5 values (mark 50%). This missed our marks. Films switch by nuclei and moving walls."], "members": [{"member": "n = 0 (Hf32O64)", "r²SCAN+rVV10": 171.1, "r²SCAN": 184.4, "PBEsol": 173.4, "LDA": 171.7, "HSE06": 200.3}, {"member": "n = 2 (Hf30Ce2O64)", "r²SCAN+rVV10": 167.2, "r²SCAN": 179.7, "PBEsol": 168.6, "LDA": 165.4, "HSE06": 195.4}, {"member": "n = 4 (Hf28Ce4O64)", "r²SCAN+rVV10": 164.7, "r²SCAN": 176.6, "PBEsol": 166.6, "LDA": 166.0, "HSE06": 192.2}], "agreement": {"margin": 2.0, "all methods": {"on_each_member's_sign": {"agree": 3, "disagree": 0}, "on_each_pair's_order": {"agree": 2, "disagree": 0, "too_close_to_tell": 1}}, "r²SCAN against r²SCAN+rVV10": {"on_each_member's_sign": {"agree": 3, "disagree": 0}, "on_each_pair's_order": {"agree": 3, "disagree": 0}, "mean_difference": 12.6, "mean_absolute_difference_as_percent_of_the_mean_size": 7.5, "mean_absolute_difference_in_changes_between_members_as_percent_of_their_mean_size": 21.9}, "PBEsol against r²SCAN+rVV10": {"on_each_member's_sign": {"agree": 3, "disagree": 0}, "on_each_pair's_order": {"agree": 2, "disagree": 0, "too_close_to_tell": 1}, "mean_difference": 1.87, "mean_absolute_difference_as_percent_of_the_mean_size": 1.1, "mean_absolute_difference_in_changes_between_members_as_percent_of_their_mean_size": 14.1}, "LDA against r²SCAN+rVV10": {"on_each_member's_sign": {"agree": 3, "disagree": 0}, "on_each_pair's_order": {"agree": 2, "disagree": 0, "too_close_to_tell": 1}, "mean_difference": 0.0333, "mean_absolute_difference_as_percent_of_the_mean_size": 0.7, "mean_absolute_difference_in_changes_between_members_as_percent_of_their_mean_size": 48.4}, "HSE06 against r²SCAN+rVV10": {"on_each_member's_sign": {"agree": 3, "disagree": 0}, "on_each_pair's_order": {"agree": 3, "disagree": 0}, "mean_difference": 28.3, "mean_absolute_difference_as_percent_of_the_mean_size": 16.9, "mean_absolute_difference_in_changes_between_members_as_percent_of_their_mean_size": 26.6}}}, {"quantity": "the barrier on the lowest free path found, in meV per formula unit", "methods_and_checks": ["DFT, from structures that the learned potential PET-MAD proposed. Each semilocal functional has its own relaxations, and any other method is a single point on those of r²SCAN+rVV10. A film is a bulk cell, strained from its own composition's stress-free polar phase. A barrier is its top over the starting state, so it leaves out the larger climb from any lower structure on the way. On a free path the rows of atoms needn't reverse in step, so its barrier depends on the cell's size. The main method is r²SCAN+rVV10. The other methods have only the saddle that is highest in the main one. Barriers have no measured values. The nearest checks against measurements follow, for r²SCAN+rVV10. The steepest slope of a uniform reversal's energy against its polarisation, on the route where it's least, against the coercive fields along c of (111) HfO2 films with Ce, Y or Zr: 7.7 times as large on 5 values (mark 50%). This missed our marks. Films switch by nuclei and moving walls."], "members": [{"member": "n = 0 (Hf32O64)", "r²SCAN+rVV10": 62.4, "r²SCAN": 66.7, "PBEsol": 61.2, "LDA": 61.1}, {"member": "n = 2 (Hf30Ce2O64)", "r²SCAN+rVV10": 55.7, "r²SCAN": 60.7, "PBEsol": 55.4, "LDA": 54.5}, {"member": "n = 4 (Hf28Ce4O64)", "r²SCAN+rVV10": 56.1, "r²SCAN": 55.6, "PBEsol": 49.4, "HSE06": 52.2}]}, {"quantity": "the polarisation that reverses by the tetragonal structure, in μC/cm²", "methods_and_checks": ["DFT, from structures that the learned potential PET-MAD proposed. Each semilocal functional has its own relaxations, and any other method is a single point on those of r²SCAN+rVV10. A film is a bulk cell, strained from its own composition's stress-free polar phase. The nearest checks against measurements follow, for r²SCAN+rVV10. The polarisation by the tetragonal route, against spontaneous ones inferred from Y-doped HfO2 films: 12% off on 3 values (mark 20%). This met our marks. That polarisation, against √3 times the remanent one of (111) HfO2 films with Ce, Y or Zr: 2.1 times as large on 5 values (mark 20%); the changes are 46% off; 2 of 2 go the right way. This missed our marks. A remanent value counts only the part of a film that is polar and switches."], "members": [{"member": "n = 0 (Hf32O64)", "r²SCAN+rVV10": 53.9, "r²SCAN": 52.1, "PBEsol": 54.4, "LDA": 56.8}, {"member": "n = 2 (Hf30Ce2O64)", "r²SCAN+rVV10": 51.7, "r²SCAN": 49.6, "PBEsol": 51.8, "LDA": 54.0}, {"member": "n = 4 (Hf28Ce4O64)", "r²SCAN+rVV10": 48.8, "r²SCAN": 46.8, "PBEsol": 48.7, "LDA": 50.6}], "agreement": {"margin": 0.3, "all methods": {"on_each_member's_sign": {"agree": 3, "disagree": 0}, "on_each_pair's_order": {"agree": 3, "disagree": 0}}, "r²SCAN against r²SCAN+rVV10": {"on_each_member's_sign": {"agree": 3, "disagree": 0}, "on_each_pair's_order": {"agree": 3, "disagree": 0}, "mean_difference": -1.97, "mean_absolute_difference_as_percent_of_the_mean_size": 3.8, "mean_absolute_difference_in_changes_between_members_as_percent_of_their_mean_size": 5.9}, "PBEsol against r²SCAN+rVV10": {"on_each_member's_sign": {"agree": 3, "disagree": 0}, "on_each_pair's_order": {"agree": 3, "disagree": 0}, "mean_difference": 0.167, "mean_absolute_difference_as_percent_of_the_mean_size": 0.5, "mean_absolute_difference_in_changes_between_members_as_percent_of_their_mean_size": 11.8}, "LDA against r²SCAN+rVV10": {"on_each_member's_sign": {"agree": 3, "disagree": 0}, "on_each_pair's_order": {"agree": 3, "disagree": 0}, "mean_difference": 2.33, "mean_absolute_difference_as_percent_of_the_mean_size": 4.5, "mean_absolute_difference_in_changes_between_members_as_percent_of_their_mean_size": 21.6}}}, {"quantity": "the polarisation that reverses across the cation planes, in μC/cm²", "methods_and_checks": ["DFT, from structures that the learned potential PET-MAD proposed. Each semilocal functional has its own relaxations, and any other method is a single point on those of r²SCAN+rVV10. A film is a bulk cell, strained from its own composition's stress-free polar phase. The nearest checks against measurements follow, for r²SCAN+rVV10. The polarisation by the tetragonal route, against spontaneous ones inferred from Y-doped HfO2 films: 12% off on 3 values (mark 20%). This met our marks. That polarisation, against √3 times the remanent one of (111) HfO2 films with Ce, Y or Zr: 2.1 times as large on 5 values (mark 20%); the changes are 46% off; 2 of 2 go the right way. This missed our marks. A remanent value counts only the part of a film that is polar and switches."], "members": [{"member": "n = 0 (Hf32O64)", "r²SCAN+rVV10": 68.1, "r²SCAN": 69.3, "PBEsol": 67.7, "LDA": 67.4}, {"member": "n = 2 (Hf30Ce2O64)", "r²SCAN+rVV10": 69.2, "r²SCAN": 70.7, "PBEsol": 69.3, "LDA": 69.1}, {"member": "n = 4 (Hf28Ce4O64)", "r²SCAN+rVV10": 71.2, "r²SCAN": 72.6, "PBEsol": 71.5, "LDA": 71.6}], "agreement": {"margin": 0.3, "all methods": {"on_each_member's_sign": {"agree": 3, "disagree": 0}, "on_each_pair's_order": {"agree": 3, "disagree": 0}}, "r²SCAN against r²SCAN+rVV10": {"on_each_member's_sign": {"agree": 3, "disagree": 0}, "on_each_pair's_order": {"agree": 3, "disagree": 0}, "mean_difference": 1.37, "mean_absolute_difference_as_percent_of_the_mean_size": 2.0, "mean_absolute_difference_in_changes_between_members_as_percent_of_their_mean_size": 9.7}, "PBEsol against r²SCAN+rVV10": {"on_each_member's_sign": {"agree": 3, "disagree": 0}, "on_each_pair's_order": {"agree": 3, "disagree": 0}, "mean_difference": 0.0, "mean_absolute_difference_as_percent_of_the_mean_size": 0.4, "mean_absolute_difference_in_changes_between_members_as_percent_of_their_mean_size": 22.6}, "LDA against r²SCAN+rVV10": {"on_each_member's_sign": {"agree": 3, "disagree": 0}, "on_each_pair's_order": {"agree": 3, "disagree": 0}, "mean_difference": -0.133, "mean_absolute_difference_as_percent_of_the_mean_size": 0.6, "mean_absolute_difference_in_changes_between_members_as_percent_of_their_mean_size": 35.5}}}]}